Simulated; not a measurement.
{"formula": "LuCoC2", "space_group": "Amm2", "property": "phonon-limited electrical resistivity", "method": {"name": "Harmonic phonons and their coupling to the electrons by linear response in r²SCAN, without spin–orbit coupling, and then the Boltzmann equation, whose result our own script scales to the converged plasma energy", "program": "dft", "known_error": "In our tests it gave 0.35 to 1.6 times the measured resistivities of 37 compounds, and typically 0.85 times."}, "notes": ["The mesh of phonons stands for a supercell 11 Å wide. The electrons' smearing of 0.4 eV, with which the phonons were calculated, can hide a weak charge-density wave. For the sums over the Fermi surface, the phonons and their coupling were interpolated onto a much denser mesh.", "The resistivity that is given without an axis is the inverse of the conductivity's mean over directions, the mean free path is a mean too, and the plasma energy a root mean square.", "In our tests on 20 superconductors, λ in r²SCAN was typically 1.5 times the value inferred from experiment."], "caution": "Some of these results are doubtful; see the notes after them.", "structure": {"cell": {"a": 3.435, "b": 4.442, "c": 5.911}, "sites": [["Lu", "2a", 0, 0, 0], ["Co", "2b", 0.5, 0, 0.3833], ["C", "4e", 0.5, 0.1549, 0.6928]], "relaxed_in": "r²SCAN", "starting_structure": "a calculated one from the Materials Project"}, "values": {"resistivity_300K_microohm_cm": 43, "resistivity_by_axis_300K_microohm_cm": {"a": 27, "b": 77, "c": 51}, "resistivity_rise_300K_percent_per_K": 0.45, "resistivity_77K_microohm_cm": 3.7, "resistivity_of_8nm_wire_along_best_of_three_axes_300K_microohm_cm": 38, "current_weighted_mean_free_path_300K_nm": 5.3, "drude_lifetime_300K_fs": 17, "electronic_thermal_conductivity_by_wiedemann_franz_300K_W_per_m_K": 17, "plasma_energy_eV": 2.6, "plasma_energy_by_axis_eV": {"a": 3.2, "b": 2.1, "c": 2.4}, "root_mean_square_fermi_speed_1e6_m_per_s": 0.26, "states_of_both_spins_at_fermi_level_per_eV_per_atom": 0.42, "electron_phonon_coupling_lambda": 0.32, "transport_electron_phonon_coupling": 0.34, "phonon_energy_below_which_half_of_the_transport_coupling_lies_meV": 36, "phonon_energy_below_which_half_of_the_resistivity_at_77K_lies_meV": 15}, "ground_state": {"method": "r²SCAN", "program": "dft", "energy_above_hull_meV_per_atom": 0, "magnetic_order": "none"}, "notes_on_the_results": {"notes": ["The density of states is averaged over much less than 0.1 eV, and a mean over that range differs from it.", "In μΩ cm, the resistivity is 1207 times the transport coupling, λ_tr, over the square of the plasma energy in eV, times 0.80 for how fully 300 K excites the phonons, and times 0.89 for the rest: the current favours the states that scatter least, and the bands change within kT of the Fermi level. The rise with temperature and the value at 77 K are by Ziman's formula, which at 77 K lay 10 to 80% above the full Boltzmann equation in our tests.", "The wire is a square one along a, the best of three directions at right angles, whose walls scatter every electron diffusely. Wires in other directions may differ: in our two tests on cubic metals, they gave up to 7% more in NiAl, and about twice as much in ReO₃.", "The mean free path isn't scaled to the converged plasma energy, and its convergence with the mesh for the Fermi surface wasn't checked. With an eighth of the points on the mesh for the Fermi surface, the resistivity comes out 1% lower, and the wire's differs by 1%. The full mesh's density of states is within 3% of the converged one. The phonons' own mesh wasn't refined. At q = (0, 0, 1), q = (0, 0.5, 0.5), q = (0.5, 0, 1) and q = (0.5, 0.5, 0.5) in the reciprocal axes of the cell that is given, where a distortion would double the primitive cell, the phonons are merely interpolated, so an instability there could be missed.", "The remaining notes are on the crystal's structure and ground state.", "Learned potentials relaxed some other structures of this formula and put them higher, and DFT didn't calculate them, so one may still be lower."]}, "run_times": {"this_property": ["r²SCAN single point (4 atoms, 192 k-points): 6 s on 4 vCPUs (Intel Xeon).", "r²SCAN relaxation (4 atoms, 900 k-points, 5 steps): 21 s on 4 vCPUs (Intel Xeon).", "r²SCAN relaxation (4 atoms, 4,500 k-points, 5 steps): 10 s on 16 vCPUs (AMD EPYC).", "r²SCAN DFPT electron–phonon coupling with its ground state, Boltzmann resistivity and Eliashberg equations (4 atoms, 972 k-points, 36-point q-mesh, 18,432-point fine k- and q-mesh): 29 min on 60 vCPUs (Intel Xeon).", "Together these used 29 vCPU-hours."]}}